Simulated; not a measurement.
{"formula": "Cs2KMn3F12", "space_group": "C2/c", "property": "dielectric response", "method": {"name": "r²SCAN+U (U = 1.7 eV on Mn) finite displacements for the vibrations and the Born charges, by forces and Berry phases, and HSE06 perturbation theory for the electronic permittivity, at 0 K, in its magnetic order", "program": "dft", "known_error": "In our tests of this method on magnetic insulators in which HSE06 gave a value, most of them with a U, the electronic permittivity was typically 5% from the measured one (12 crystals, whose mean errors reached 10%), and the static one typically 7% (15, many measured at room temperature, whose mean errors reached 21%)."}, "notes": ["Perturbation theory here doesn't take r²SCAN with spin, so the electronic permittivity is HSE06's, on the same structure.", "The indices and the reflectance, at normal incidence, hold well below the gap and above the vibrations, and the polarisability is by Clausius and Mossotti's relation. A single permittivity is a mean over directions, and the single index and the reflectance follow from the mean electronic permittivity. The principal indices are listed lowest first, and the birefringence is their spread.", "Tensors have x along a and y in the plane of a and b, and a Born tensor is that of the atom at its site's listed position, with a row for each direction of the field. An element's sites are numbered in the structure's order.", "The listed frequencies are harmonic, at Γ and transverse, with each degenerate set given once. Stability away from Γ wasn't calculated.", "The remaining notes are on the crystal's structure and ground state.", "In our tests on five chlorides and bromides, the gap in r²SCAN with a U was up to 1.5 eV too narrow. We have tested no fluoride, whose gap may be several eV too narrow.", "r²SCAN+U can choose the wrong magnetic order, or give one to a crystal that really has none."], "caution": "The crystal's structure or ground state is in some doubt; see the notes after the results.", "values": {"static_permittivity": 6.87, "electronic_permittivity": 2.28, "ionic_permittivity": 4.59, "refractive_index": 1.51, "principal_refractive_indices": [1.501, 1.503, 1.525], "birefringence": 0.024, "reflectance_below_the_gap": 0.041, "electronic_polarisability_Å3_per_formula_unit": 21.3, "static_permittivity_tensor": [[7.76, 0, -0.55], [0, 6.76, 0], [-0.55, 0, 6.1]], "electronic_permittivity_tensor": [[2.26, 0, -0.02], [0, 2.26, 0], [-0.02, 0, 2.32]], "born_charges_e": [{"site": "Cs", "mean": 1.36, "tensor": [[1.31, 0.01, 0.03], [0.1, 1.35, -0.06], [0.03, -0.15, 1.41]]}, {"site": "K", "mean": 1.21, "tensor": [[1.11, 0, -0.01], [0, 1.16, 0], [0.04, 0, 1.36]]}, {"site": "Mn1", "mean": 3.09, "tensor": [[2.85, 0.02, -0.2], [-0.06, 3.27, -0.13], [-0.29, 0.01, 3.15]]}, {"site": "Mn2", "mean": 3.03, "tensor": [[3.13, -0.18, -0.12], [-0.26, 2.9, 0.13], [0.05, -0.05, 3.05]]}, {"site": "Mn3", "mean": 3.04, "tensor": [[3.13, 0.27, -0.2], [0.2, 2.98, 0.07], [-0.03, 0.23, 3.0]]}, {"site": "F1", "mean": -1.07, "tensor": [[-0.84, 0, 0.21], [-0.04, -0.7, -0.15], [0.21, -0.15, -1.67]]}, {"site": "F2", "mean": -1.13, "tensor": [[-0.82, -0.08, -0.08], [-0.16, -1.98, -0.16], [-0.06, -0.1, -0.59]]}, {"site": "F3", "mean": -1.05, "tensor": [[-0.67, 0.07, -0.21], [0.05, -0.82, 0.21], [-0.19, 0.17, -1.65]]}, {"site": "F4", "mean": -1.12, "tensor": [[-1.76, 0.39, 0.19], [0.45, -0.98, -0.06], [0.11, 0, -0.61]]}, {"site": "F5", "mean": -1.12, "tensor": [[-1.58, -0.66, 0.13], [-0.56, -1.2, 0.17], [0.04, 0.1, -0.58]]}, {"site": "F6", "mean": -1.05, "tensor": [[-0.76, 0.07, 0], [0.03, -0.82, -0.27], [-0.03, -0.24, -1.59]]}], "infrared_active_frequencies_cm-1": [41, 44, 46, 50, 53, 64, 67, 69, 81, 90, 95, 97, 104, 112, 117, 117, 125, 129, 137, 139, 160, 162, 175, 178, 191, 195, 205, 209, 216, 217, 243, 243, 246, 247, 253, 254, 254, 256, 270, 271, 281, 282, 317, 320, 321, 322, 329, 332, 527, 527, 530, 531, 547, 547, 600, 601, 610, 624, 629, 690], "permittivity_that_each_adds": [0.21, 0.68, 0.05, 0.29, 0.0, 0.36, 0.27, 0.37, 0.01, 0.15, 0.08, 0.02, 0.05, 0.03, 0.02, 0.15, 0.21, 0.01, 0.03, 0.03, 0.0, 0.0, 0.0, 0.02, 0.0, 0.03, 0.0, 0.01, 0.0, 0.0, 0.01, 0.09, 0.2, 0.0, 0.14, 0.02, 0.24, 0.06, 0.0, 0.01, 0.01, 0.04, 0.02, 0.04, 0.01, 0.09, 0.0, 0.0, 0.1, 0.02, 0.08, 0.01, 0.04, 0.03, 0.01, 0.04, 0.06, 0.11, 0.0, 0.0], "other_optical_frequencies_cm-1": [36, 43, 47, 49, 51, 59, 61, 68, 84, 87, 95, 105, 118, 125, 136, 140, 149, 155, 157, 171, 171, 176, 183, 192, 202, 236, 236, 278, 279, 284, 286, 287, 293, 358, 360, 426, 430, 443, 452, 534, 536, 543, 545, 553, 563], "highest_polar_longitudinal_frequency_cm-1": 694}, "structure": {"cell": {"a": 13.145, "b": 7.61, "c": 12.611, "beta": 108.52}, "sites": [["Cs", "8f", 0.1912, 0.2135, 0.3244], ["K", "4e", 0, 0.7266, 0.25], ["Mn", "4a", 0, 0, 0], ["Mn", "4b", 0, 0.5, 0], ["Mn", "4c", 0.25, 0.25, 0], ["F", "8f", 0.0116, 0.0318, 0.146], ["F", "8f", 0.0519, 0.2327, 0.533], ["F", "8f", 0.0718, 0.4621, 0.1479], ["F", "8f", 0.1246, 0.4474, 0.9616], ["F", "8f", 0.164, 0.0773, 0.0354], ["F", "8f", 0.2015, 0.1842, 0.8526]], "relaxed_in": "r²SCAN+U (U = 1.7 eV on Mn)", "starting_structure": "a calculated one from the Materials Project"}, "ground_state": {"method": "r²SCAN+U", "program": "dft", "energy_above_hull_meV_per_atom": 0, "magnetic_order": "ferromagnetic", "kind_of_order_is_decided_in_this_method": false}, "notes_on_the_results": {"notes": ["Of the 4.59 that the ions add to the mean permittivity, 0.68 comes from the vibration at 44 cm⁻¹ (kinetic energy 71% Cs, 16% F and 10% Mn) and 0.37 from that at 69 cm⁻¹ (58% Cs, 24% F and 16% Mn). The lowest vibration that adds 0.1 or more is at 41 cm⁻¹ (91% Cs), and adds 0.21. The polar vibrations' mean frequency, weighted by what each adds and taken over inverse squares, is 70 cm⁻¹.", "The lowest optical vibration's kinetic energy is 94% Cs, and the highest one's 57% F and 43% Mn.", "The structure's symmetry forbids piezoelectricity.", "For comparison, the crystal was relaxed again and calculated wholly in PBEsol, with a U of 3.9 eV on Mn. Its volume there is 0.5% larger. Its gap on the k-mesh is then 2.14 eV. That gives a mean electronic permittivity of 2.55 and a static one of 8.36, with the lowest vibration at 31 cm⁻¹. That relaxation, and any run in PBEsol with phonons or Berry phases, count in this record's times, but not in its values.", "The remaining notes are on the crystal's structure and ground state.", "The magnetic order is undecided, since the lowest states are too close to rank with confidence."]}, "run_times": {"this_property": ["r²SCAN+U finite-difference Γ-point phonons with their ground state (36 atoms, 30 k-points, spin-polarised): 43 min on 16 vCPUs (Intel Xeon).", "r²SCAN+U single point with Berry-phase polarisation, 56 runs (36 atoms, 48 k-points, spin-polarised): 47 s to 2.4 min each on 16 vCPUs (Intel Xeon), summing to 93 min.", "HSE06 single point (36 atoms, 15 k-points, spin-polarised): 12 min on 16 vCPUs (Intel Xeon).", "HSE06 DFPT permittivity and Born charges with their ground state (36 atoms, 15 k-points, further k-points of its own for the field's response, spin-polarised): 20 min on 32 vCPUs (Intel Xeon).", "PBEsol+U single point, 2 runs (36 atoms, 18 k-points, spin-polarised): 46 to 51 s each on 4 vCPUs (Intel Xeon).", "PBEsol+U single point (36 atoms, 75 k-points, spin-polarised): 76 s on 16 vCPUs (Intel Xeon).", "PBEsol+U search for the lowest filling of the orbitals (36 atoms, 4 k-points, spin-polarised, light settings): 37 s on 4 vCPUs (Intel Xeon).", "PBEsol+U relaxation (36 atoms, 18 k-points, spin-polarised, 5 steps): 34 s on 16 vCPUs (Intel Xeon).", "PBEsol+U single point with band energies, 2 runs (36 atoms, 75 k-points, spin-polarised): 48 s (bands at 20 k-points) and 91 s (bands at 51 k-points) on 16 vCPUs (Intel Xeon).", "PBEsol+U DFPT Γ-point phonons, permittivity and Born charges with their ground state (36 atoms, 30 k-points, further k-points of its own for the field's response, spin-polarised): 9.1 min on 16 vCPUs (Intel Xeon).", "Together these used 54 vCPU-hours."]}}